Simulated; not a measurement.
{"series": "A molecule breaks one of a surface atom's bonds (the etchant: HBr; the proton's relay: none; the surface: Si(110), with one H on each top Si atom; the site: 1; the atom's end groups at first: Br; the kind of bond: one to the solid; the earlier steps' gas: HBr)", "what_changes": "the number of earlier steps on that atom, and where an atom has unlike bonds the one that breaks", "about": "These values are gathered from the members' own records, and the series may have further members that aren't given here. A pair of members is compared in the methods that have both. The methods disagree on it if two put it in opposite orders, each by more than any stated margin, and it's otherwise too close to tell if one is within that margin. Signs are counted likewise. A percentage is null where the mean size is within the margin. Agreement between methods doesn't show that they're right.", "quantities": [{"quantity": "the barrier from the lowest earlier minimum on the surface to the saddle, in eV", "methods_and_checks": [{"for": ["0, (*Si)(*SiH)₂SiBr, bond to *Si (a back bond)", "1, (*Si)(*SiH)SiBr₂, bond to *Si (a back bond)", "1, (*Si)(*SiH)SiBr₂, bond to *SiH (a chain bond)"], "about": "Plane-wave PAW DFT on slabs in VASP 6.6.1, with no zero-point terms. A learned potential proposed the structures, r²SCAN+rVV10 converged them, and any other method is a single point on those. Where 17 saddles from the same search were set against experiments, mostly for small molecules on silicon and metals, r²SCAN+rVV10's energy from the gas was off by 0.38 eV on average (70% of their mean size), and too low in 16. Against seven measured activation energies of eliminations from silanes, halodisilanes and germanes in the gas, r²SCAN+rVV10 with zero-point terms was off by 0.18 eV on average (8%), and missed our mark on the changes between like reactions (0.28 eV off, or about 100% of their mean size). On those molecules ωB97M-V (7%) and CCSD(T) (5%) met our marks. The highest step of one atom's removal didn't predict the measured activation energies of eight whole etches of Si and SiO₂, and missed our mark. Three of those, all by halogens or their atoms, had a stage for which no path to a stable product was found, and the other five were off by 0.8 eV on average (about 80%). These checks, and any counts of repeated searches, are from calculations in our DFT code, another code. The quickest 26 of 28 steps that were searched afresh in both codes had the same sort of outcome, though in one a search found only a part of the path. Their r²SCAN+rVV10 barriers and other energies differed by a mean 0.018 eV (under 2%), and by at most 0.05 eV but for two reaction energies (0.13 and 0.28 eV), whose searches probably found different products. The other 2 weren't compared. RPBE has no dispersion term, so can put a state that dispersion binds, as it does a large adsorbed molecule, far too high. The methods' agreement is therefore also counted without it. A value “on a cluster” is a hybrid's on the slab, corrected to the named method on a cluster that is cut from it, and so isn't independent of that hybrid's."}, {"for": ["0, (*Si)(*SiH)₂SiBr, bond to *SiH (a chain bond)"], "about": "Plane-wave PAW DFT on slabs in VASP 6.6.1, with no zero-point terms. A learned potential proposed the structures, r²SCAN+rVV10 converged them, and any other method is a single point on those. Where 17 saddles from the same search were set against experiments, mostly for small molecules on silicon and metals, r²SCAN+rVV10's energy from the gas was off by 0.38 eV on average (70% of their mean size), and too low in 16. Against seven measured activation energies of eliminations from silanes, halodisilanes and germanes in the gas, r²SCAN+rVV10 with zero-point terms was off by 0.18 eV on average (8%), and missed our mark on the changes between like reactions (0.28 eV off, or about 100% of their mean size). On those molecules ωB97M-V (7%) and CCSD(T) (5%) met our marks. The highest step of one atom's removal didn't predict the measured activation energies of eight whole etches of Si and SiO₂, and missed our mark. Three of those, all by halogens or their atoms, had a stage for which no path to a stable product was found, and the other five were off by 0.8 eV on average (about 80%). These checks, and any counts of repeated searches, are from calculations in our DFT code, another code. The quickest 26 of 28 steps that were searched afresh in both codes had the same sort of outcome, though in one a search found only a part of the path. Their r²SCAN+rVV10 barriers and other energies differed by a mean 0.018 eV (under 2%), and by at most 0.05 eV but for two reaction energies (0.13 and 0.28 eV), whose searches probably found different products. The other 2 weren't compared. RPBE has no dispersion term, so can put a state that dispersion binds, as it does a large adsorbed molecule, far too high. The methods' agreement is therefore also counted without it."}]}, {"quantity": "the largest rise on the whole way from the reactants to the products, any desorption included, in eV", "methods_and_checks": [{"for": ["0, (*Si)(*SiH)₂SiBr, bond to *Si (a back bond)", "1, (*Si)(*SiH)SiBr₂, bond to *Si (a back bond)", "1, (*Si)(*SiH)SiBr₂, bond to *SiH (a chain bond)"], "about": "Plane-wave PAW DFT on slabs in VASP 6.6.1, with no zero-point terms. A learned potential proposed the structures, r²SCAN+rVV10 converged them, and any other method is a single point on those. Where 17 saddles from the same search were set against experiments, mostly for small molecules on silicon and metals, r²SCAN+rVV10's energy from the gas was off by 0.38 eV on average (70% of their mean size), and too low in 16. Against seven measured activation energies of eliminations from silanes, halodisilanes and germanes in the gas, r²SCAN+rVV10 with zero-point terms was off by 0.18 eV on average (8%), and missed our mark on the changes between like reactions (0.28 eV off, or about 100% of their mean size). On those molecules ωB97M-V (7%) and CCSD(T) (5%) met our marks. The highest step of one atom's removal didn't predict the measured activation energies of eight whole etches of Si and SiO₂, and missed our mark. Three of those, all by halogens or their atoms, had a stage for which no path to a stable product was found, and the other five were off by 0.8 eV on average (about 80%). These checks, and any counts of repeated searches, are from calculations in our DFT code, another code. The quickest 26 of 28 steps that were searched afresh in both codes had the same sort of outcome, though in one a search found only a part of the path. Their r²SCAN+rVV10 barriers and other energies differed by a mean 0.018 eV (under 2%), and by at most 0.05 eV but for two reaction energies (0.13 and 0.28 eV), whose searches probably found different products. The other 2 weren't compared. RPBE has no dispersion term, so can put a state that dispersion binds, as it does a large adsorbed molecule, far too high. The methods' agreement is therefore also counted without it. A value “on a cluster” is a hybrid's on the slab, corrected to the named method on a cluster that is cut from it, and so isn't independent of that hybrid's."}, {"for": ["0, (*Si)(*SiH)₂SiBr, bond to *SiH (a chain bond)"], "about": "Plane-wave PAW DFT on slabs in VASP 6.6.1, with no zero-point terms. A learned potential proposed the structures, r²SCAN+rVV10 converged them, and any other method is a single point on those. Where 17 saddles from the same search were set against experiments, mostly for small molecules on silicon and metals, r²SCAN+rVV10's energy from the gas was off by 0.38 eV on average (70% of their mean size), and too low in 16. Against seven measured activation energies of eliminations from silanes, halodisilanes and germanes in the gas, r²SCAN+rVV10 with zero-point terms was off by 0.18 eV on average (8%), and missed our mark on the changes between like reactions (0.28 eV off, or about 100% of their mean size). On those molecules ωB97M-V (7%) and CCSD(T) (5%) met our marks. The highest step of one atom's removal didn't predict the measured activation energies of eight whole etches of Si and SiO₂, and missed our mark. Three of those, all by halogens or their atoms, had a stage for which no path to a stable product was found, and the other five were off by 0.8 eV on average (about 80%). These checks, and any counts of repeated searches, are from calculations in our DFT code, another code. The quickest 26 of 28 steps that were searched afresh in both codes had the same sort of outcome, though in one a search found only a part of the path. Their r²SCAN+rVV10 barriers and other energies differed by a mean 0.018 eV (under 2%), and by at most 0.05 eV but for two reaction energies (0.13 and 0.28 eV), whose searches probably found different products. The other 2 weren't compared. RPBE has no dispersion term, so can put a state that dispersion binds, as it does a large adsorbed molecule, far too high. The methods' agreement is therefore also counted without it."}]}, {"quantity": "the saddle's energy from the gas, in eV", "methods_and_checks": [{"for": ["0, (*Si)(*SiH)₂SiBr, bond to *Si (a back bond)", "1, (*Si)(*SiH)SiBr₂, bond to *Si (a back bond)", "1, (*Si)(*SiH)SiBr₂, bond to *SiH (a chain bond)"], "about": "Plane-wave PAW DFT on slabs in VASP 6.6.1, with no zero-point terms. A learned potential proposed the structures, r²SCAN+rVV10 converged them, and any other method is a single point on those. Where 17 saddles from the same search were set against experiments, mostly for small molecules on silicon and metals, r²SCAN+rVV10's energy from the gas was off by 0.38 eV on average (70% of their mean size), and too low in 16. Against seven measured activation energies of eliminations from silanes, halodisilanes and germanes in the gas, r²SCAN+rVV10 with zero-point terms was off by 0.18 eV on average (8%), and missed our mark on the changes between like reactions (0.28 eV off, or about 100% of their mean size). On those molecules ωB97M-V (7%) and CCSD(T) (5%) met our marks. The highest step of one atom's removal didn't predict the measured activation energies of eight whole etches of Si and SiO₂, and missed our mark. Three of those, all by halogens or their atoms, had a stage for which no path to a stable product was found, and the other five were off by 0.8 eV on average (about 80%). These checks, and any counts of repeated searches, are from calculations in our DFT code, another code. The quickest 26 of 28 steps that were searched afresh in both codes had the same sort of outcome, though in one a search found only a part of the path. Their r²SCAN+rVV10 barriers and other energies differed by a mean 0.018 eV (under 2%), and by at most 0.05 eV but for two reaction energies (0.13 and 0.28 eV), whose searches probably found different products. The other 2 weren't compared. RPBE has no dispersion term, so can put a state that dispersion binds, as it does a large adsorbed molecule, far too high. The methods' agreement is therefore also counted without it. A value “on a cluster” is a hybrid's on the slab, corrected to the named method on a cluster that is cut from it, and so isn't independent of that hybrid's."}, {"for": ["0, (*Si)(*SiH)₂SiBr, bond to *SiH (a chain bond)"], "about": "Plane-wave PAW DFT on slabs in VASP 6.6.1, with no zero-point terms. A learned potential proposed the structures, r²SCAN+rVV10 converged them, and any other method is a single point on those. Where 17 saddles from the same search were set against experiments, mostly for small molecules on silicon and metals, r²SCAN+rVV10's energy from the gas was off by 0.38 eV on average (70% of their mean size), and too low in 16. Against seven measured activation energies of eliminations from silanes, halodisilanes and germanes in the gas, r²SCAN+rVV10 with zero-point terms was off by 0.18 eV on average (8%), and missed our mark on the changes between like reactions (0.28 eV off, or about 100% of their mean size). On those molecules ωB97M-V (7%) and CCSD(T) (5%) met our marks. The highest step of one atom's removal didn't predict the measured activation energies of eight whole etches of Si and SiO₂, and missed our mark. Three of those, all by halogens or their atoms, had a stage for which no path to a stable product was found, and the other five were off by 0.8 eV on average (about 80%). These checks, and any counts of repeated searches, are from calculations in our DFT code, another code. The quickest 26 of 28 steps that were searched afresh in both codes had the same sort of outcome, though in one a search found only a part of the path. Their r²SCAN+rVV10 barriers and other energies differed by a mean 0.018 eV (under 2%), and by at most 0.05 eV but for two reaction energies (0.13 and 0.28 eV), whose searches probably found different products. The other 2 weren't compared. RPBE has no dispersion term, so can put a state that dispersion binds, as it does a large adsorbed molecule, far too high. The methods' agreement is therefore also counted without it."}]}, {"quantity": "the adsorption energy, in eV", "methods_and_checks": [{"for": ["0, (*Si)(*SiH)₂SiBr, bond to *Si (a back bond)", "1, (*Si)(*SiH)SiBr₂, bond to *Si (a back bond)", "1, (*Si)(*SiH)SiBr₂, bond to *SiH (a chain bond)"], "about": "Plane-wave PAW DFT on slabs in VASP 6.6.1, with no zero-point terms. A learned potential proposed the structures, r²SCAN+rVV10 converged them, and any other method is a single point on those. Where 17 saddles from the same search were set against experiments, mostly for small molecules on silicon and metals, r²SCAN+rVV10's energy from the gas was off by 0.38 eV on average (70% of their mean size), and too low in 16. Against seven measured activation energies of eliminations from silanes, halodisilanes and germanes in the gas, r²SCAN+rVV10 with zero-point terms was off by 0.18 eV on average (8%), and missed our mark on the changes between like reactions (0.28 eV off, or about 100% of their mean size). On those molecules ωB97M-V (7%) and CCSD(T) (5%) met our marks. The highest step of one atom's removal didn't predict the measured activation energies of eight whole etches of Si and SiO₂, and missed our mark. Three of those, all by halogens or their atoms, had a stage for which no path to a stable product was found, and the other five were off by 0.8 eV on average (about 80%). These checks, and any counts of repeated searches, are from calculations in our DFT code, another code. The quickest 26 of 28 steps that were searched afresh in both codes had the same sort of outcome, though in one a search found only a part of the path. Their r²SCAN+rVV10 barriers and other energies differed by a mean 0.018 eV (under 2%), and by at most 0.05 eV but for two reaction energies (0.13 and 0.28 eV), whose searches probably found different products. The other 2 weren't compared. RPBE has no dispersion term, so can put a state that dispersion binds, as it does a large adsorbed molecule, far too high. The methods' agreement is therefore also counted without it. A value “on a cluster” is a hybrid's on the slab, corrected to the named method on a cluster that is cut from it, and so isn't independent of that hybrid's."}, {"for": ["0, (*Si)(*SiH)₂SiBr, bond to *SiH (a chain bond)"], "about": "Plane-wave PAW DFT on slabs in VASP 6.6.1, with no zero-point terms. A learned potential proposed the structures, r²SCAN+rVV10 converged them, and any other method is a single point on those. Where 17 saddles from the same search were set against experiments, mostly for small molecules on silicon and metals, r²SCAN+rVV10's energy from the gas was off by 0.38 eV on average (70% of their mean size), and too low in 16. Against seven measured activation energies of eliminations from silanes, halodisilanes and germanes in the gas, r²SCAN+rVV10 with zero-point terms was off by 0.18 eV on average (8%), and missed our mark on the changes between like reactions (0.28 eV off, or about 100% of their mean size). On those molecules ωB97M-V (7%) and CCSD(T) (5%) met our marks. The highest step of one atom's removal didn't predict the measured activation energies of eight whole etches of Si and SiO₂, and missed our mark. Three of those, all by halogens or their atoms, had a stage for which no path to a stable product was found, and the other five were off by 0.8 eV on average (about 80%). These checks, and any counts of repeated searches, are from calculations in our DFT code, another code. The quickest 26 of 28 steps that were searched afresh in both codes had the same sort of outcome, though in one a search found only a part of the path. Their r²SCAN+rVV10 barriers and other energies differed by a mean 0.018 eV (under 2%), and by at most 0.05 eV but for two reaction energies (0.13 and 0.28 eV), whose searches probably found different products. The other 2 weren't compared. RPBE has no dispersion term, so can put a state that dispersion binds, as it does a large adsorbed molecule, far too high. The methods' agreement is therefore also counted without it."}], "members": [{"member": "0, (*Si)(*SiH)₂SiBr, bond to *Si (a back bond)", "r²SCAN+rVV10": -0.21, "CCSD(T) on a cluster": -0.21, "HSE06-D3(BJ)": -0.27, "rev-vdW-DF2": -0.22, "RPBE": 0.02, "ωB97M-V on a cluster": -0.21}, {"member": "0, (*Si)(*SiH)₂SiBr, bond to *SiH (a chain bond)", "r²SCAN+rVV10": -0.21, "HSE06-D3(BJ)": -0.26, "rev-vdW-DF2": -0.23, "RPBE": 0.02}, {"member": "1, (*Si)(*SiH)SiBr₂, bond to *Si (a back bond)", "note": "Its own record lists a doubt. Earlier steps pressed their atoms into a tight place, and the value includes the relief of any strain there.", "r²SCAN+rVV10": -0.27, "HSE06-D3(BJ)": -0.31, "rev-vdW-DF2": -0.28, "RPBE": 0.03, "ωB97M-V on a cluster": -0.25}, {"member": "1, (*Si)(*SiH)SiBr₂, bond to *SiH (a chain bond)", "note": "Earlier steps pressed their atoms into a tight place, and the value includes the relief of any strain there.", "r²SCAN+rVV10": -0.27, "HSE06-D3(BJ)": -0.31, "rev-vdW-DF2": -0.28, "RPBE": 0.03, "ωB97M-V on a cluster": -0.25}], "agreement": {"margin": 0.03, "all methods but CCSD(T) on a cluster and RPBE and ωB97M-V on a cluster": {"on_each_member's_sign": {"agree": 4, "disagree": 0}, "on_each_pair's_order": {"agree": 4, "disagree": 0, "too_close_to_tell": 2}}, "all methods": {"on_each_member's_sign": {"agree": 0, "disagree": 0, "too_close_to_tell": 4}, "on_each_pair's_order": {"agree": 0, "disagree": 0, "too_close_to_tell": 6}}, "HSE06-D3(BJ) against r²SCAN+rVV10": {"on_each_member's_sign": {"agree": 4, "disagree": 0}, "on_each_pair's_order": {"agree": 4, "disagree": 0, "too_close_to_tell": 2}, "mean_difference": -0.0475, "mean_absolute_difference_as_percent_of_the_mean_size": 19.8, "mean_absolute_difference_in_changes_between_members_as_percent_of_their_mean_size": 29.2}, "rev-vdW-DF2 against r²SCAN+rVV10": {"on_each_member's_sign": {"agree": 4, "disagree": 0}, "on_each_pair's_order": {"agree": 4, "disagree": 0, "too_close_to_tell": 2}, "mean_difference": -0.0125, "mean_absolute_difference_as_percent_of_the_mean_size": 5.2, "mean_absolute_difference_in_changes_between_members_as_percent_of_their_mean_size": 12.5}, "RPBE against r²SCAN+rVV10": {"on_each_member's_sign": {"agree": 0, "disagree": 0, "too_close_to_tell": 4}, "on_each_pair's_order": {"agree": 0, "disagree": 0, "too_close_to_tell": 6}, "mean_difference": 0.265, "mean_absolute_difference_as_percent_of_the_mean_size": 110.4, "mean_absolute_difference_in_changes_between_members_as_percent_of_their_mean_size": 116.7}, "ωB97M-V on a cluster against r²SCAN+rVV10": {"on_each_member's_sign": {"agree": 3, "disagree": 0}, "on_each_pair's_order": {"agree": 2, "disagree": 0, "too_close_to_tell": 1}, "mean_difference": 0.0133, "mean_absolute_difference_as_percent_of_the_mean_size": 5.3, "mean_absolute_difference_in_changes_between_members_as_percent_of_their_mean_size": 33.3}}}, {"quantity": "the reaction energy, in eV", "methods_and_checks": [{"for": ["0, (*Si)(*SiH)₂SiBr, bond to *Si (a back bond)", "1, (*Si)(*SiH)SiBr₂, bond to *Si (a back bond)", "1, (*Si)(*SiH)SiBr₂, bond to *SiH (a chain bond)"], "about": "Plane-wave PAW DFT on slabs in VASP 6.6.1, with no zero-point terms. A learned potential proposed the structures, r²SCAN+rVV10 converged them, and any other method is a single point on those. Where 17 saddles from the same search were set against experiments, mostly for small molecules on silicon and metals, r²SCAN+rVV10's energy from the gas was off by 0.38 eV on average (70% of their mean size), and too low in 16. Against seven measured activation energies of eliminations from silanes, halodisilanes and germanes in the gas, r²SCAN+rVV10 with zero-point terms was off by 0.18 eV on average (8%), and missed our mark on the changes between like reactions (0.28 eV off, or about 100% of their mean size). On those molecules ωB97M-V (7%) and CCSD(T) (5%) met our marks. The highest step of one atom's removal didn't predict the measured activation energies of eight whole etches of Si and SiO₂, and missed our mark. Three of those, all by halogens or their atoms, had a stage for which no path to a stable product was found, and the other five were off by 0.8 eV on average (about 80%). These checks, and any counts of repeated searches, are from calculations in our DFT code, another code. The quickest 26 of 28 steps that were searched afresh in both codes had the same sort of outcome, though in one a search found only a part of the path. Their r²SCAN+rVV10 barriers and other energies differed by a mean 0.018 eV (under 2%), and by at most 0.05 eV but for two reaction energies (0.13 and 0.28 eV), whose searches probably found different products. The other 2 weren't compared. RPBE has no dispersion term, so can put a state that dispersion binds, as it does a large adsorbed molecule, far too high. The methods' agreement is therefore also counted without it. A value “on a cluster” is a hybrid's on the slab, corrected to the named method on a cluster that is cut from it, and so isn't independent of that hybrid's."}, {"for": ["0, (*Si)(*SiH)₂SiBr, bond to *SiH (a chain bond)"], "about": "Plane-wave PAW DFT on slabs in VASP 6.6.1, with no zero-point terms. A learned potential proposed the structures, r²SCAN+rVV10 converged them, and any other method is a single point on those. Where 17 saddles from the same search were set against experiments, mostly for small molecules on silicon and metals, r²SCAN+rVV10's energy from the gas was off by 0.38 eV on average (70% of their mean size), and too low in 16. Against seven measured activation energies of eliminations from silanes, halodisilanes and germanes in the gas, r²SCAN+rVV10 with zero-point terms was off by 0.18 eV on average (8%), and missed our mark on the changes between like reactions (0.28 eV off, or about 100% of their mean size). On those molecules ωB97M-V (7%) and CCSD(T) (5%) met our marks. The highest step of one atom's removal didn't predict the measured activation energies of eight whole etches of Si and SiO₂, and missed our mark. Three of those, all by halogens or their atoms, had a stage for which no path to a stable product was found, and the other five were off by 0.8 eV on average (about 80%). These checks, and any counts of repeated searches, are from calculations in our DFT code, another code. The quickest 26 of 28 steps that were searched afresh in both codes had the same sort of outcome, though in one a search found only a part of the path. Their r²SCAN+rVV10 barriers and other energies differed by a mean 0.018 eV (under 2%), and by at most 0.05 eV but for two reaction energies (0.13 and 0.28 eV), whose searches probably found different products. The other 2 weren't compared. RPBE has no dispersion term, so can put a state that dispersion binds, as it does a large adsorbed molecule, far too high. The methods' agreement is therefore also counted without it."}], "members": [{"member": "0, (*Si)(*SiH)₂SiBr, bond to *Si (a back bond)", "r²SCAN+rVV10": -0.43, "CCSD(T) on a cluster": -0.39, "HSE06-D3(BJ)": -0.38, "rev-vdW-DF2": -0.43, "RPBE": -0.05, "ωB97M-V on a cluster": -0.48}, {"member": "0, (*Si)(*SiH)₂SiBr, bond to *SiH (a chain bond)", "r²SCAN+rVV10": 1.13, "HSE06-D3(BJ)": 1.03, "rev-vdW-DF2": 1.03, "RPBE": 1.72}, {"member": "1, (*Si)(*SiH)SiBr₂, bond to *Si (a back bond)", "note": "Its own record lists a doubt. Earlier steps pressed their atoms into a tight place, and the value includes the relief of any strain there.", "r²SCAN+rVV10": -2.18, "HSE06-D3(BJ)": -1.98, "rev-vdW-DF2": -2.02, "RPBE": -2.0, "ωB97M-V on a cluster": -2.18}, {"member": "1, (*Si)(*SiH)SiBr₂, bond to *SiH (a chain bond)", "note": "Earlier steps pressed their atoms into a tight place, and the value includes the relief of any strain there.", "r²SCAN+rVV10": 0.56, "HSE06-D3(BJ)": 0.54, "rev-vdW-DF2": 0.55, "RPBE": 1.14, "ωB97M-V on a cluster": 0.58}], "agreement": {"margin": 0.03, "all methods but CCSD(T) on a cluster and RPBE and ωB97M-V on a cluster": {"on_each_member's_sign": {"agree": 4, "disagree": 0}, "on_each_pair's_order": {"agree": 6, "disagree": 0}}, "all methods": {"on_each_member's_sign": {"agree": 4, "disagree": 0}, "on_each_pair's_order": {"agree": 6, "disagree": 0}}, "HSE06-D3(BJ) against r²SCAN+rVV10": {"on_each_member's_sign": {"agree": 4, "disagree": 0}, "on_each_pair's_order": {"agree": 6, "disagree": 0}, "mean_difference": 0.0325, "mean_absolute_difference_as_percent_of_the_mean_size": 8.6, "mean_absolute_difference_in_changes_between_members_as_percent_of_their_mean_size": 8.9}, "rev-vdW-DF2 against r²SCAN+rVV10": {"on_each_member's_sign": {"agree": 4, "disagree": 0}, "on_each_pair's_order": {"agree": 6, "disagree": 0}, "mean_difference": 0.0125, "mean_absolute_difference_as_percent_of_the_mean_size": 6.3, "mean_absolute_difference_in_changes_between_members_as_percent_of_their_mean_size": 7.2}, "RPBE against r²SCAN+rVV10": {"on_each_member's_sign": {"agree": 4, "disagree": 0}, "on_each_pair's_order": {"agree": 6, "disagree": 0}, "mean_difference": 0.432, "mean_absolute_difference_as_percent_of_the_mean_size": 40.2, "mean_absolute_difference_in_changes_between_members_as_percent_of_their_mean_size": 13.1}, "ωB97M-V on a cluster against r²SCAN+rVV10": {"on_each_member's_sign": {"agree": 3, "disagree": 0}, "on_each_pair's_order": {"agree": 3, "disagree": 0}, "mean_difference": -0.01, "mean_absolute_difference_as_percent_of_the_mean_size": 2.2, "mean_absolute_difference_in_changes_between_members_as_percent_of_their_mean_size": 2.6}}}]}